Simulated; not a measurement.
{"formula": "Zr4CoNiP2", "space_group": "Pm", "property": "orbital make-up of the electronic states", "method": {"name": "r²SCAN, with Löwdin's projections of the states", "program": "our DFT code", "known_error": "In our tests on 61 crystals, our DFT code and VASP agreed within 0.05 eV on a centre and 1 point on a share nine times in ten, but another choice of orbitals often changes a share by 10 to 60% of itself, and typically moves a centre by 0.1 eV, or by 0.3 for an early metal's d and 0.7 for a metal's p."}, "notes": ["Our DFT code projects the states on free atoms' orbitals, made orthogonal by Löwdin's method, and our own script averages over energy, so counts and shares are approximate.", "A shell's centre is the mean energy of the middle 80% of its filled states, over all its element's atoms, and its marks are the means around their 10% and 90% points. Its count includes its share of the bonds, so a formally empty shell has one too.", "Energies are from the Fermi level, and states are counted down to −12 eV, or −17 for Zr 4d and P 3p. A shell may have gaps between its marks, so its centre is a mean and needn't be a level. Weight in a distant band can pull a mark far out, and the centre too.", "Densities of states are of both spins, and are converged to about 5%, except beside narrow peaks and in dips. Those at the Fermi level are averaged over about 0.1 eV, so beside a steep edge they take in its tail.", "The rest of the states lies in shells that aren't named, such as most elements' outer s, or in no orbital, as between the atoms. Most metals' empty p shells aren't projected on, so their neighbours' counts and shares take in part of that weight.", "The remaining notes are on the crystal's structure and ground state.", "r²SCAN puts the magnetic metals Cr, Fe and Co too low in energy beside many of their compounds, so one that has been made can seem unstable, most of all where that element is among its competing phases.", "A non-collinear magnetic order, of which none was calculated, may be lower.", "r²SCAN can give a metal moments that are too large, or that the real one lacks, and can choose the wrong order."], "values": {"filled_shells": {"Zr 4d": {"electrons_per_atom": 3.1, "centre_eV": -2.11, "lower_mark_eV": -5.8, "upper_mark_eV": -0.3}, "Co 3d": {"electrons_per_atom": 7.8, "centre_eV": -2.01, "lower_mark_eV": -3.6, "upper_mark_eV": -0.8}, "Ni 3d": {"electrons_per_atom": 8.8, "centre_eV": -2.33, "lower_mark_eV": -3.7, "upper_mark_eV": -1.1}, "P 3p": {"electrons_per_atom": 3.8, "centre_eV": -4.25, "lower_mark_eV": -5.8, "upper_mark_eV": -1.3}}, "states_at_the_fermi_level_per_eV_per_atom": 0.59, "mean_states_per_eV_per_atom_in_ranges_from_the_fermi_level": {"−1.5 to 0 eV": 0.93, "−0.3 to 0 eV": 0.7, "0 to 0.3 eV": 0.56, "0 to 1.5 eV": 0.56}, "shares_at_the_fermi_level_percent": {"Zr 4d": 62, "Co 3d": 14, "Ni 3d": 9, "P 3p": 4, "the rest": 11}, "states_at_the_fermi_level_per_eV_per_atom_of_its_element": {"Zr 4d": 0.72, "Co 3d": 0.65, "Ni 3d": 0.43, "P 3p": 0.1}}, "structure": {"cell": {"a": 5.244, "b": 3.632, "c": 7.463, "beta": 109.93}, "sites": [["Zr", "1a", 0, 0, 0], ["Zr", "1a", 0.4911, 0, 0.4953], ["Zr", "1b", 0.0704, 0.5, 0.6491], ["Zr", "1b", 0.5568, 0.5, 0.1346], ["Co", "1a", 0.4217, 0, 0.8649], ["Ni", "1b", 0.1333, 0.5, 0.2817], ["P", "1a", 0.9232, 0, 0.3591], ["P", "1b", 0.6379, 0.5, 0.7814]], "relaxed_in": "r²SCAN", "starting_structure": "a calculated one from the Open Quantum Materials Database"}, "ground_state": {"method": "r²SCAN", "program": "our DFT code", "energy_above_hull_meV_per_atom": 3, "magnetic_order": "antiferromagnetic"}, "notes_on_the_results": {"notes": ["Within 1.5 eV of the Fermi level the density of states, per eV and atom and averaged over about 0.1 eV, is highest (1.35) at the lower end of that range. Within 1.5 eV of the Fermi level it is lowest (0.42) at the upper end of that range."]}, "run_times": {"this_property": ["Our DFT code, r²SCAN single point with density of states (16 atoms, 180 k-points, 1,210-point k-mesh for the density of states, spin-polarised): 2.8 min on 16 vCPUs (AMD EPYC)."]}}